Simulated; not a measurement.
{"pair": "Li–Ag", "atomic_numbers": [3, 47], "series": ["Short-range repulsion between Li and another atom", "Short-range repulsion between Ag and another atom"], "about": "The energy of two neutral atoms as they're pushed together, over that of the separate atoms in the same method. It sets how an ion scatters and slows in plasma etching, sputtering and implantation. Each value is that of the lowest electronic state found with the nuclei at rest. A real collision can be too fast to stay in that state, and can eject electrons, and in a solid the neighbours change the last few eV.", "method": "All-electron calculations in PySCF, spin-unrestricted, with scalar relativity (spin-free X2C), Gaussian nuclei, density fitting and no spin–orbit coupling. The basis is Dyall's uncontracted all-electron triple-zeta one, to which we added even-tempered diffuse functions, and d and f functions in its gaps. It has no counterpoise correction. Of the functionals, r²SCAN is the main one, and only ωB97M-V has a term for dispersion.", "search": "At each distance r²SCAN searched the spins and the numbers of filled σ, π, δ and φ orbitals, in the like double-zeta basis, with real orbitals and the symmetry C2v. It moved one electron at a time, tried the neighbouring distances' configurations and orbitals, and tried opposite spins on the two atoms. The other methods ranked up to twelve of its configurations within 2 eV of its lowest, in that basis. Its own lowest few and each of theirs were then run in the triple-zeta basis, where each method gives its lowest. They all start from r²SCAN's orbitals, so they can miss a state that it puts higher or lacks, as where Hartree–Fock would part the two spins further, or slide into another of the same symmetry. No solution's stability was tested, so one may be a saddle point, and too high. For each free atom, up to eight within 2 eV were run in every method. A d-block atom was also run from every high-spin filling of its s and d orbitals, and of their hybrids. Under about 100 eV, Hartree–Fock then made a like search of its own for the pair, and gives the lower of its two results. MP2 and CCSD(T) weren't run on that search's states.", "correlated_methods": "CCSD(T) is unrestricted MP2 in the triple-zeta basis, plus the difference between CCSD(T) and MP2 in the double-zeta one, without its highest empty orbitals. For the pair it's the lowest over the configurations that are lowest in r²SCAN, ωB97M-V or MP2. A run with an amplitude over 0.6 has broken down, and isn't counted, for the pair or for an atom. CCSD(T) also needs the same Hartree–Fock determinant in both bases. So under 100 eV it isn't given where a jump in the difference between their MP2 correlation energies suggests otherwise, as at about 0.2% of points. MP2 and CCSD(T) correlate the outer 32 of the 50 electrons, and are given only at distances where a gap still lies between those and the rest. In MP2 tests of four heavy pairs that freeze shallow shells, that raised the repulsion by up to 4% at 20 to 110 eV, and by up to 16% at a few eV.", "formulas": "ZBL, Kr–C and Molière aren't calculations of this pair. They're the general screened Coulomb formulas that simulators of sputtering and implantation use, with the last two on Firsov's screening length, as in SDTrimSP's manual (Mutzke et al., report IPP 2019-02).", "numerical_checks": "A sample of 89 pairs was searched again, about twice as widely. Atoms with open d shells are the hardest to search, and there is one such atom in 39 of those pairs, and two in 14. Of the sample's 1845 distances, the second search was over 0.05 eV lower at 5 (at worst by 0.08 eV, for Mg–La at 2.2 Å, or 4% of its energy of 2.11 eV), and the first at 4 (at worst by 0.12 eV, for Br–Zr at 2 Å, or 7.1% of its energy of -1.67 eV). At 24 test geometries of 12 pairs, a much finer grid, exact integrals on the same density, and dropping fewer nearly dependent functions each moved r²SCAN's repulsion by at most 0.004 eV, and at most 0.7%.", "lab_check": "This sort of pair hasn't been checked against measurements, which we have only for pairs of noble gases. Pairs of noble gases missed our check against 26 curves of 14 pairs, which were fitted to the scattering of fast beams between 1954 and 1974, and mostly come from one review (Leonas, Sov. Phys. Usp. 15, 266 (1973)). At the middles of those curves, from 0.4 to 78 eV, r²SCAN's closest approach is off by a mean 5.4% (the mark was 5%, the signed mean is +3.7% and the worst 13%), CCSD(T)'s by 5.4% and the ZBL formula's by 9.7%. In its changes between pairs, of a mean 0.61 Å, r²SCAN is off by 21% (the mark was a third), with the right sign in 219 of the 222 over 0.1 Å.", "free_atoms_in_r²SCAN": {"Li": {"spin": 1, "highest_filled_level_eV": -3.26}, "Ag": {"spin": 1, "highest_filled_level_eV": -4.94}}, "energies_eV": [{"distance_Å": 0.1, "r²SCAN": 9486.7, "LDA": 9483.7, "PBE0": 9485.7, "ωB97M-V": 9486.7, "Hartree–Fock": 9487.5, "MP2": 9486.3, "CCSD(T)": 9486.2, "ZBL": 9821.5, "Kr–C": 9686.0, "Molière": 9256.8}, {"distance_Å": 0.125, "r²SCAN": 6533.7, "LDA": 6531.1, "PBE0": 6532.9, "ωB97M-V": 6533.6, "Hartree–Fock": 6534.3, "MP2": 6532.9, "CCSD(T)": 6532.9, "ZBL": 6810.1, "Kr–C": 6683.6, "Molière": 6399.0}, {"distance_Å": 0.15, "r²SCAN": 4739.5, "LDA": 4737.1, "PBE0": 4738.9, "ωB97M-V": 4739.5, "Hartree–Fock": 4740.3, "MP2": 4738.6, "CCSD(T)": 4738.5, "ZBL": 4957.0, "Kr–C": 4852.6, "Molière": 4653.5}, {"distance_Å": 0.2, "r²SCAN": 2799.5, "LDA": 2796.4, "PBE0": 2799.0, "ωB97M-V": 2799.6, "Hartree–Fock": 2801.3, "MP2": 2798.8, "CCSD(T)": 2798.9, "ZBL": 2884.7, "Kr–C": 2826.7, "Molière": 2728.2}, {"distance_Å": 0.25, "r²SCAN": 1813.6, "LDA": 1809.9, "PBE0": 1813.2, "ωB97M-V": 1813.7, "Hartree–Fock": 1816.6, "MP2": 1813.3, "CCSD(T)": 1813.3, "ZBL": 1821.2, "Kr–C": 1795.3, "Molière": 1757.2}, {"distance_Å": 0.3, "r²SCAN": 1216.1, "LDA": 1213.0, "PBE0": 1215.9, "ωB97M-V": 1216.1, "Hartree–Fock": 1218.9, "MP2": 1215.8, "CCSD(T)": 1215.7, "ZBL": 1214.1, "Kr–C": 1205.7, "Molière": 1206.8}, {"distance_Å": 0.35, "r²SCAN": 832.9, "LDA": 830.4, "PBE0": 832.7, "ωB97M-V": 832.7, "Hartree–Fock": 834.8, "MP2": 832.2, "CCSD(T)": 832.1, "ZBL": 842.3, "Kr–C": 842.3, "Molière": 867.6}, {"distance_Å": 0.4, "r²SCAN": 584.2, "LDA": 582.0, "PBE0": 584.1, "ωB97M-V": 584.0, "Hartree–Fock": 585.6, "MP2": 583.4, "CCSD(T)": 583.2, "ZBL": 602.9, "Kr–C": 606.0, "Molière": 644.9}, {"distance_Å": 0.45, "r²SCAN": 420.3, "LDA": 418.2, "PBE0": 420.2, "ωB97M-V": 420.1, "Hartree–Fock": 421.5, "MP2": 419.5, "CCSD(T)": 419.3, "ZBL": 442.5, "Kr–C": 446.3, "Molière": 491.4}, {"distance_Å": 0.5, "r²SCAN": 310.0, "LDA": 308.0, "PBE0": 309.9, "ωB97M-V": 309.9, "Hartree–Fock": 311.2, "MP2": 309.4, "CCSD(T)": 309.1, "ZBL": 331.7, "Kr–C": 335.0, "Molière": 381.5}, {"distance_Å": 0.6, "r²SCAN": 179.9, "LDA": 177.8, "PBE0": 179.9, "ωB97M-V": 179.9, "Hartree–Fock": 181.5, "MP2": 179.6, "CCSD(T)": 179.3, "ZBL": 195.8, "Kr–C": 197.7, "Molière": 239.4}, {"distance_Å": 0.7, "r²SCAN": 110.3, "LDA": 108.1, "PBE0": 110.3, "ωB97M-V": 110.4, "Hartree–Fock": 112.3, "MP2": 110.2, "CCSD(T)": 110.1, "ZBL": 121.7, "Kr–C": 122.5, "Molière": 155.8}, {"distance_Å": 0.8, "r²SCAN": 68.97, "LDA": 66.84, "PBE0": 69.04, "ωB97M-V": 69.09, "Hartree–Fock": 71.15, "MP2": 68.77, "CCSD(T)": 68.83, "ZBL": 78.55, "Kr–C": 78.78, "Molière": 103.9}, {"distance_Å": 0.9, "r²SCAN": 43.23, "LDA": 41.36, "PBE0": 43.33, "ωB97M-V": 43.33, "Hartree–Fock": 45.53, "MP2": 42.95, "CCSD(T)": 43.1, "ZBL": 52.22, "Kr–C": 52.21, "Molière": 70.52}, {"distance_Å": 1.0, "r²SCAN": 27.05, "LDA": 25.49, "PBE0": 27.18, "ωB97M-V": 27.15, "Hartree–Fock": 29.15, "MP2": 26.82, "CCSD(T)": 26.92, "ZBL": 35.55, "Kr–C": 35.42, "Molière": 48.49}, {"distance_Å": 1.1, "r²SCAN": 16.94, "LDA": 15.63, "PBE0": 17.11, "ωB97M-V": 17.05, "Hartree–Fock": 18.84, "MP2": 16.76, "CCSD(T)": 16.81, "ZBL": 24.67, "Kr–C": 24.48, "Molière": 33.69}, {"distance_Å": 1.2, "r²SCAN": 10.59, "LDA": 9.464, "PBE0": 10.79, "ωB97M-V": 10.72, "Hartree–Fock": 12.4, "MP2": 10.46, "CCSD(T)": 10.47, "ZBL": 17.41, "Kr–C": 17.17, "Molière": 23.61}, {"distance_Å": 1.3, "r²SCAN": 6.523, "LDA": 5.532, "PBE0": 6.745, "ωB97M-V": 6.655, "Hartree–Fock": 8.294, "MP2": 6.421, "CCSD(T)": 6.421, "ZBL": 12.47, "Kr–C": 12.19, "Molière": 16.66}, {"distance_Å": 1.4, "r²SCAN": 3.842, "LDA": 2.952, "PBE0": 4.079, "ωB97M-V": 3.977, "Hartree–Fock": 5.599, "MP2": 3.755, "CCSD(T)": 3.748, "ZBL": 9.044, "Kr–C": 8.736, "Molière": 11.83}, {"distance_Å": 1.5, "r²SCAN": 2.024, "LDA": 1.212, "PBE0": 2.27, "ωB97M-V": 2.158, "Hartree–Fock": 3.772, "MP2": 1.941, "CCSD(T)": 1.933, "ZBL": 6.641, "Kr–C": 6.311, "Molière": 8.438}, {"distance_Å": 1.6, "r²SCAN": 0.765, "LDA": 0.014, "PBE0": 1.014, "ωB97M-V": 0.891, "Hartree–Fock": 2.499, "MP2": 0.68, "CCSD(T)": 0.672, "ZBL": 4.932, "Kr–C": 4.588, "Molière": 6.048}, {"distance_Å": 1.8, "r²SCAN": -0.737, "LDA": -1.396, "PBE0": -0.494, "ωB97M-V": -0.639, "Hartree–Fock": 0.936, "MP2": -0.825, "CCSD(T)": -0.837, "ZBL": 2.803, "Kr–C": 2.463, "Molière": 3.142}, {"distance_Å": 2.0, "r²SCAN": -1.456, "LDA": -2.046, "PBE0": -1.23, "ωB97M-V": -1.396, "Hartree–Fock": 0.116, "MP2": -1.531, "CCSD(T)": -1.56, "ZBL": 1.652, "Kr–C": 1.343, "Molière": 1.653}], "closest_approach": {"about": "The turning point of a head-on collision with that energy in the centre-of-mass frame, by interpolating each method's energies.", "values": [{"energy_eV": 1, "distance_Å": {"r²SCAN": 1.578, "LDA": 1.515, "PBE0": 1.601, "ωB97M-V": 1.59, "Hartree–Fock": 1.789, "MP2": 1.571, "CCSD(T)": 1.57, "ZBL": 2.202, "Kr–C": 2.099, "Molière": 2.159}, "formulas'_errors_in_%_of_r²SCAN's_distance": {"ZBL": 39.5, "Kr–C": 33.0, "Molière": 36.8}, "of_the_methods_but_Hartree–Fock": {"spread_in_%_of_r²SCAN's_distance": 5.5, "against_ZBL": "all stop the atoms closer together"}}, {"energy_eV": 3, "distance_Å": {"r²SCAN": 1.442, "LDA": 1.398, "PBE0": 1.455, "ωB97M-V": 1.449, "Hartree–Fock": 1.557, "MP2": 1.437, "CCSD(T)": 1.437, "ZBL": 1.775, "Kr–C": 1.736, "Molière": 1.814}, "formulas'_errors_in_%_of_r²SCAN's_distance": {"ZBL": 23.1, "Kr–C": 20.4, "Molière": 25.8}, "of_the_methods_but_Hartree–Fock": {"spread_in_%_of_r²SCAN's_distance": 4.0, "against_ZBL": "all stop the atoms closer together"}}, {"energy_eV": 10, "distance_Å": {"r²SCAN": 1.212, "LDA": 1.189, "PBE0": 1.216, "ωB97M-V": 1.215, "Hartree–Fock": 1.253, "MP2": 1.209, "CCSD(T)": 1.21, "ZBL": 1.368, "Kr–C": 1.359, "Molière": 1.449}, "formulas'_errors_in_%_of_r²SCAN's_distance": {"ZBL": 12.9, "Kr–C": 12.1, "Molière": 19.6}, "of_the_methods_but_Hartree–Fock": {"spread_in_%_of_r²SCAN's_distance": 2.2, "against_ZBL": "all stop the atoms closer together"}}, {"energy_eV": 30, "distance_Å": {"r²SCAN": 0.978, "LDA": 0.966, "PBE0": 0.979, "ωB97M-V": 0.979, "Hartree–Fock": 0.993, "MP2": 0.976, "CCSD(T)": 0.977, "ZBL": 1.046, "Kr–C": 1.044, "Molière": 1.132}, "formulas'_errors_in_%_of_r²SCAN's_distance": {"ZBL": 7.0, "Kr–C": 6.8, "Molière": 15.8}, "of_the_methods_but_Hartree–Fock": {"spread_in_%_of_r²SCAN's_distance": 1.3, "against_ZBL": "all stop the atoms closer together"}}, {"energy_eV": 100, "distance_Å": {"r²SCAN": 0.721, "LDA": 0.716, "PBE0": 0.721, "ωB97M-V": 0.721, "Hartree–Fock": 0.725, "MP2": 0.72, "CCSD(T)": 0.72, "ZBL": 0.744, "Kr–C": 0.745, "Molière": 0.81}, "formulas'_errors_in_%_of_r²SCAN's_distance": {"ZBL": 3.2, "Kr–C": 3.4, "Molière": 12.4}, "of_the_methods_but_Hartree–Fock": {"spread_in_%_of_r²SCAN's_distance": 0.7, "against_ZBL": "all stop the atoms closer together"}}, {"energy_eV": 300, "distance_Å": {"r²SCAN": 0.506, "LDA": 0.504, "PBE0": 0.506, "ωB97M-V": 0.506, "Hartree–Fock": 0.506, "MP2": 0.505, "CCSD(T)": 0.505, "ZBL": 0.518, "Kr–C": 0.52, "Molière": 0.55}, "formulas'_errors_in_%_of_r²SCAN's_distance": {"ZBL": 2.5, "Kr–C": 2.8, "Molière": 8.8}, "of_the_methods_but_Hartree–Fock": {"spread_in_%_of_r²SCAN's_distance": 0.2, "against_ZBL": "all stop the atoms closer together"}}, {"energy_eV": 1000, "distance_Å": {"r²SCAN": 0.3255, "LDA": 0.3251, "PBE0": 0.3255, "ωB97M-V": 0.3255, "Hartree–Fock": 0.3258, "MP2": 0.3254, "CCSD(T)": 0.3254, "ZBL": 0.3259, "Kr–C": 0.3255, "Molière": 0.3278}, "formulas'_errors_in_%_of_r²SCAN's_distance": {"ZBL": 0.1, "Kr–C": 0.0, "Molière": 0.7}, "of_the_methods_but_Hartree–Fock": {"spread_in_%_of_r²SCAN's_distance": 0.1, "against_ZBL": "all stop the atoms closer together"}}, {"energy_eV": 3000, "distance_Å": {"r²SCAN": 0.1928, "LDA": 0.1927, "PBE0": 0.1928, "ωB97M-V": 0.1928, "Hartree–Fock": 0.1928, "MP2": 0.1927, "CCSD(T)": 0.1927, "ZBL": 0.1961, "Kr–C": 0.194, "Molière": 0.1903}, "formulas'_errors_in_%_of_r²SCAN's_distance": {"ZBL": 1.7, "Kr–C": 0.6, "Molière": -1.3}, "of_the_methods_but_Hartree–Fock": {"spread_in_%_of_r²SCAN's_distance": 0.1, "against_ZBL": "all stop the atoms closer together"}}]}, "momentum_transfer_cross_section": {"about": "The classical scattering integral of 1 − cos θ over the impact area, at that energy in the centre-of-mass frame, by our own quadrature. A calculated curve counts only where it's positive, so the pair's attraction is left out. The nuclear stopping is the energy that the moving atom loses to one at rest, integrated over the impact area, and so is that area times half its loss in a head-on collision. It's for the elements' mean masses, and leaves out electronic stopping.", "values": [{"energy_eV": 100, "area_Å²": {"r²SCAN": 2.02, "LDA": 1.99, "PBE0": 2.02, "ωB97M-V": 2.02, "Hartree–Fock": 2.05, "MP2": 2.02, "CCSD(T)": 2.02, "ZBL": 2.17, "Kr–C": 2.18, "Molière": 2.59}, "formulas'_errors_in_%_of_r²SCAN's_area": {"ZBL": 7.7, "Kr–C": 7.9, "Molière": 28.1}, "nuclear_stopping": {"Li on Ag": {"energy_in_the_laboratory_eV": 106, "eV_Å²": {"r²SCAN": 24.4, "ZBL": 26.3}}, "Ag on Li": {"energy_in_the_laboratory_eV": 1654, "eV_Å²": {"r²SCAN": 379.0, "ZBL": 409.0}}}}, {"energy_eV": 300, "area_Å²": {"r²SCAN": 1.05, "LDA": 1.04, "PBE0": 1.05, "ωB97M-V": 1.05, "Hartree–Fock": 1.05, "MP2": 1.05, "CCSD(T)": 1.05, "ZBL": 1.1, "Kr–C": 1.11, "Molière": 1.29}, "formulas'_errors_in_%_of_r²SCAN's_area": {"ZBL": 5.0, "Kr–C": 5.7, "Molière": 22.3}, "nuclear_stopping": {"Li on Ag": {"energy_in_the_laboratory_eV": 319, "eV_Å²": {"r²SCAN": 38.1, "ZBL": 40.0}}, "Ag on Li": {"energy_in_the_laboratory_eV": 4963, "eV_Å²": {"r²SCAN": 592.0, "ZBL": 622.0}}}}, {"energy_eV": 1000, "area_Å²": {"r²SCAN": 0.456, "LDA": 0.455, "PBE0": 0.456, "ωB97M-V": 0.456, "Hartree–Fock": 0.456, "MP2": 0.455, "CCSD(T)": 0.455, "ZBL": 0.466, "Kr–C": 0.467, "Molière": 0.497}, "formulas'_errors_in_%_of_r²SCAN's_area": {"ZBL": 2.1, "Kr–C": 2.5, "Molière": 9.2}, "nuclear_stopping": {"Li on Ag": {"energy_in_the_laboratory_eV": 1064, "eV_Å²": {"r²SCAN": 55.1, "ZBL": 56.3}}, "Ag on Li": {"energy_in_the_laboratory_eV": 16543, "eV_Å²": {"r²SCAN": 856.0, "ZBL": 875.0}}}}, {"energy_eV": 3000, "area_Å²": {"r²SCAN": 0.182, "LDA": 0.182, "PBE0": 0.182, "ωB97M-V": 0.182, "Hartree–Fock": 0.183, "MP2": 0.182, "CCSD(T)": 0.182, "ZBL": 0.184, "Kr–C": 0.182, "Molière": 0.18}, "formulas'_errors_in_%_of_r²SCAN's_area": {"ZBL": 1.0, "Kr–C": -0.1, "Molière": -1.1}, "nuclear_stopping": {"Li on Ag": {"energy_in_the_laboratory_eV": 3193, "eV_Å²": {"r²SCAN": 66.2, "ZBL": 66.8}}, "Ag on Li": {"energy_in_the_laboratory_eV": 49629, "eV_Å²": {"r²SCAN": 1030.0, "ZBL": 1040.0}}}}]}, "electronic_states": {"about": "In r²SCAN. The screening is the energy as a share of the bare nuclei's repulsion. The spin is the excess of electrons with one spin over those with the other, or 2S. Where S² is well over S(S + 1), the determinant mixes several spin states, and its spin needn't be the true ground state's. Other methods' spins are given where their lowest configuration's differs. A dipole is positive if the second atom's end is. The next configuration's energy is over the lowest's, and is given only where one that was run lies within 1 eV. It has to differ in its numbers of σ, π, δ or φ electrons, or of doubly filled orbitals.", "values": [{"distance_Å": 0.1, "screening": 0.467, "electrons": "21 σ, 21 π, 8 δ", "spin": 2, "S²": 2.0, "highest_filled_level_eV": -4.14, "dipole_D": -0.03, "next_configuration_eV": 0.49, "starts_tried": 10}, {"distance_Å": 0.125, "screening": 0.402, "electrons": "21 σ, 21 π, 8 δ", "spin": 2, "S²": 2.0, "highest_filled_level_eV": -4.1, "dipole_D": -0.03, "next_configuration_eV": 0.58, "starts_tried": 11}, {"distance_Å": 0.15, "screening": 0.35, "electrons": "21 σ, 21 π, 8 δ", "spin": 2, "S²": 2.0, "highest_filled_level_eV": -4.08, "dipole_D": -0.04, "next_configuration_eV": 0.57, "starts_tried": 11}, {"distance_Å": 0.2, "screening": 0.276, "electrons": "21 σ, 21 π, 8 δ", "spin": 2, "S²": 2.0, "highest_filled_level_eV": -4.04, "dipole_D": -0.01, "next_configuration_eV": 0.47, "starts_tried": 11}, {"distance_Å": 0.25, "screening": 0.223, "electrons": "22 σ, 20 π, 8 δ", "spin": 0, "S²": 0.0, "highest_filled_level_eV": -3.81, "dipole_D": -1.54, "spin_in_other_methods": {"Hartree–Fock": 2}, "next_configuration_eV": 0.03, "starts_tried": 11}, {"distance_Å": 0.3, "screening": 0.18, "electrons": "22 σ, 20 π, 8 δ", "spin": 0, "S²": 0.0, "highest_filled_level_eV": -3.97, "dipole_D": -1.68, "next_configuration_eV": 0.53, "starts_tried": 7}, {"distance_Å": 0.35, "screening": 0.144, "electrons": "22 σ, 20 π, 8 δ", "spin": 0, "S²": 0.0, "highest_filled_level_eV": -4.03, "dipole_D": -1.8, "next_configuration_eV": 0.67, "starts_tried": 7}, {"distance_Å": 0.4, "screening": 0.115, "electrons": "22 σ, 20 π, 8 δ", "spin": 0, "S²": 0.0, "highest_filled_level_eV": -4.04, "dipole_D": -1.91, "next_configuration_eV": 0.66, "starts_tried": 7}, {"distance_Å": 0.45, "screening": 0.0932, "electrons": "22 σ, 20 π, 8 δ", "spin": 0, "S²": 0.0, "highest_filled_level_eV": -4.03, "dipole_D": -2.04, "next_configuration_eV": 0.61, "starts_tried": 7}, {"distance_Å": 0.5, "screening": 0.0763, "electrons": "22 σ, 20 π, 8 δ", "spin": 0, "S²": 0.0, "highest_filled_level_eV": -4.0, "dipole_D": -2.2, "next_configuration_eV": 0.55, "starts_tried": 7}, {"distance_Å": 0.6, "screening": 0.0532, "electrons": "22 σ, 20 π, 8 δ", "spin": 0, "S²": 0.0, "highest_filled_level_eV": -3.92, "dipole_D": -2.78, "next_configuration_eV": 0.45, "starts_tried": 7}, {"distance_Å": 0.7, "screening": 0.038, "electrons": "22 σ, 20 π, 8 δ", "spin": 0, "S²": 0.0, "highest_filled_level_eV": -3.75, "dipole_D": -3.92, "spin_in_other_methods": {"Hartree–Fock": 2}, "next_configuration_eV": 0.4, "starts_tried": 8}, {"distance_Å": 0.8, "screening": 0.0272, "electrons": "22 σ, 20 π, 8 δ", "spin": 0, "S²": 0.0, "highest_filled_level_eV": -3.55, "dipole_D": -5.25, "spin_in_other_methods": {"Hartree–Fock": 2}, "next_configuration_eV": 0.44, "starts_tried": 8}, {"distance_Å": 0.9, "screening": 0.0192, "electrons": "22 σ, 20 π, 8 δ", "spin": 0, "S²": 0.0, "highest_filled_level_eV": -3.56, "dipole_D": -5.57, "spin_in_other_methods": {"Hartree–Fock": 2}, "next_configuration_eV": 0.69, "starts_tried": 8}, {"distance_Å": 1.0, "screening": 0.0133, "electrons": "22 σ, 20 π, 8 δ", "spin": 0, "S²": 0.0, "highest_filled_level_eV": -3.84, "dipole_D": -4.71, "starts_tried": 8}, {"distance_Å": 1.1, "screening": 0.00918, "electrons": "22 σ, 20 π, 8 δ", "spin": 0, "S²": 0.0, "highest_filled_level_eV": -4.16, "dipole_D": -3.94, "starts_tried": 8}, {"distance_Å": 1.2, "screening": 0.00626, "electrons": "22 σ, 20 π, 8 δ", "spin": 0, "S²": 0.0, "highest_filled_level_eV": -4.38, "dipole_D": -3.54, "starts_tried": 8}, {"distance_Å": 1.3, "screening": 0.00418, "electrons": "22 σ, 20 π, 8 δ", "spin": 0, "S²": 0.0, "highest_filled_level_eV": -4.51, "dipole_D": -3.39, "starts_tried": 8}, {"distance_Å": 1.4, "screening": 0.00265, "electrons": "22 σ, 20 π, 8 δ", "spin": 0, "S²": 0.0, "highest_filled_level_eV": -4.57, "dipole_D": -3.37, "starts_tried": 8}, {"distance_Å": 1.5, "screening": 0.0015, "electrons": "22 σ, 20 π, 8 δ", "spin": 0, "S²": 0.0, "highest_filled_level_eV": -4.57, "dipole_D": -3.43, "starts_tried": 8}, {"distance_Å": 1.6, "screening": 0.000603, "electrons": "22 σ, 20 π, 8 δ", "spin": 0, "S²": 0.0, "highest_filled_level_eV": -4.55, "dipole_D": -3.52, "starts_tried": 8}, {"distance_Å": 1.8, "screening": -0.000653, "electrons": "22 σ, 20 π, 8 δ", "spin": 0, "S²": 0.0, "highest_filled_level_eV": -4.46, "dipole_D": -3.8, "starts_tried": 8}, {"distance_Å": 2.0, "screening": -0.00143, "electrons": "22 σ, 20 π, 8 δ", "spin": 0, "S²": 0.0, "highest_filled_level_eV": -4.35, "dipole_D": -4.13, "starts_tried": 8}]}, "convergence_with_the_basis": [{"distance_Å": 0.2, "r²SCAN_eV": {"double_zeta": 2805.7, "triple_zeta": 2799.5, "quadruple_zeta": 2798.0}, "triple_over_quadruple_in_%": 0.1}, {"distance_Å": 0.5, "r²SCAN_eV": {"double_zeta": 311.4, "triple_zeta": 310.0, "quadruple_zeta": 309.8}, "triple_over_quadruple_in_%": 0.1}, {"distance_Å": 1.0, "r²SCAN_eV": {"double_zeta": 27.34, "triple_zeta": 27.05, "quadruple_zeta": 27.02}, "triple_over_quadruple_in_%": 0.1}, {"distance_Å": 1.4, "r²SCAN_eV": {"double_zeta": 3.936, "triple_zeta": 3.842, "quadruple_zeta": 3.83}, "triple_over_quadruple_in_%": 0.3}], "against_VASP": {"about": "How close VASP's PAW files can come. These are other runs than those above: r²SCAN without spin and with Fermi smearing of 0.3 eV, for the pair and its atoms, so that both codes treat spin and occupations alike. The values are free energies. VASP had its PBE-made files, a cubic box of 11 Å and the stated cutoff. Its error is against PySCF with all electrons, and includes those of its frozen cores, its overlapping spheres, its cutoff and its box, and that of PySCF's basis. The box's reached 3.5% in tests with Cs, at 3 eV. VASP's error is given as a percentage only where the all-electron repulsion is over 3 eV. A null is a run that didn't converge or finish, as VASP's may not where its spheres overlap far.", "values": [{"distance_Å": 0.6, "all_electrons_eV": 179.9, "VASP_eV": {"Li and Ag at 400 eV": 47.9, "Li_sv and Ag_pv at 500 eV": 35.24, "Li_AE_GW and Ag_sv_GW at 900 eV": 242.1}, "error_in_%": {"Li and Ag at 400 eV": -73.4, "Li_sv and Ag_pv at 500 eV": -80.4, "Li_AE_GW and Ag_sv_GW at 900 eV": 34.6}}, {"distance_Å": 0.7, "all_electrons_eV": 110.3, "VASP_eV": {"Li and Ag at 400 eV": 27.59, "Li_sv and Ag_pv at 500 eV": -56.05, "Li_AE_GW and Ag_sv_GW at 900 eV": 133.6}, "error_in_%": {"Li and Ag at 400 eV": -75.0, "Li_sv and Ag_pv at 500 eV": -150.8, "Li_AE_GW and Ag_sv_GW at 900 eV": 21.2}}, {"distance_Å": 0.8, "all_electrons_eV": 68.91, "VASP_eV": {"Li and Ag at 400 eV": 16.62, "Li_sv and Ag_pv at 500 eV": -71.23, "Li_AE_GW and Ag_sv_GW at 900 eV": 74.27}, "error_in_%": {"Li and Ag at 400 eV": -75.9, "Li_sv and Ag_pv at 500 eV": -203.4, "Li_AE_GW and Ag_sv_GW at 900 eV": 7.8}}, {"distance_Å": 0.9, "all_electrons_eV": 43.2, "VASP_eV": {"Li and Ag at 400 eV": 11.13, "Li_sv and Ag_pv at 500 eV": -42.23, "Li_AE_GW and Ag_sv_GW at 900 eV": 43.6}, "error_in_%": {"Li and Ag at 400 eV": -74.2, "Li_sv and Ag_pv at 500 eV": -197.7, "Li_AE_GW and Ag_sv_GW at 900 eV": 0.9}}, {"distance_Å": 1.0, "all_electrons_eV": 27.08, "VASP_eV": {"Li and Ag at 400 eV": 8.546, "Li_sv and Ag_pv at 500 eV": -10.98, "Li_AE_GW and Ag_sv_GW at 900 eV": 27.1}, "error_in_%": {"Li and Ag at 400 eV": -68.4, "Li_sv and Ag_pv at 500 eV": -140.5, "Li_AE_GW and Ag_sv_GW at 900 eV": 0.1}}, {"distance_Å": 1.1, "all_electrons_eV": 17.0, "VASP_eV": {"Li and Ag at 400 eV": 7.086, "Li_sv and Ag_pv at 500 eV": 5.572, "Li_AE_GW and Ag_sv_GW at 900 eV": 17.17}, "error_in_%": {"Li and Ag at 400 eV": -58.3, "Li_sv and Ag_pv at 500 eV": -67.2, "Li_AE_GW and Ag_sv_GW at 900 eV": 1.0}}, {"distance_Å": 1.2, "all_electrons_eV": 10.66, "VASP_eV": {"Li and Ag at 400 eV": 5.79, "Li_sv and Ag_pv at 500 eV": 9.376, "Li_AE_GW and Ag_sv_GW at 900 eV": 10.86}, "error_in_%": {"Li and Ag at 400 eV": -45.7, "Li_sv and Ag_pv at 500 eV": -12.0, "Li_AE_GW and Ag_sv_GW at 900 eV": 1.9}}, {"distance_Å": 1.3, "all_electrons_eV": 6.594, "VASP_eV": {"Li and Ag at 400 eV": 4.399, "Li_sv and Ag_pv at 500 eV": 7.293, "Li_AE_GW and Ag_sv_GW at 900 eV": 6.756}, "error_in_%": {"Li and Ag at 400 eV": -33.3, "Li_sv and Ag_pv at 500 eV": 10.6, "Li_AE_GW and Ag_sv_GW at 900 eV": 2.4}}, {"distance_Å": 1.4, "all_electrons_eV": 3.915, "VASP_eV": {"Li and Ag at 400 eV": 3.003, "Li_sv and Ag_pv at 500 eV": 4.51, "Li_AE_GW and Ag_sv_GW at 900 eV": 4.028}, "error_in_%": {"Li and Ag at 400 eV": -23.3, "Li_sv and Ag_pv at 500 eV": 15.2, "Li_AE_GW and Ag_sv_GW at 900 eV": 2.9}}, {"distance_Å": 1.5, "all_electrons_eV": 2.099, "VASP_eV": {"Li and Ag at 400 eV": 1.746, "Li_sv and Ag_pv at 500 eV": 2.428, "Li_AE_GW and Ag_sv_GW at 900 eV": 2.172}}, {"distance_Å": 1.6, "all_electrons_eV": 0.84, "VASP_eV": {"Li and Ag at 400 eV": 0.709, "Li_sv and Ag_pv at 500 eV": 1.004, "Li_AE_GW and Ag_sv_GW at 900 eV": 0.887}}, {"distance_Å": 1.8, "all_electrons_eV": -0.661, "VASP_eV": {"Li and Ag at 400 eV": -0.682, "Li_sv and Ag_pv at 500 eV": -0.62, "Li_AE_GW and Ag_sv_GW at 900 eV": -0.642}}]}, "run_times": ["a free atom's levels in PySCF, in r²SCAN and then Hartree–Fock, to choose its frozen core, 2 runs (1 atoms): 3 to 4 s each on 16 vCPUs (AMD EPYC).", "all-electron runs of a free atom in PySCF: a search of its configurations in r²SCAN, and then LDA, PBE0, ωB97M-V, Hartree–Fock, MP2 and CCSD(T), 2 runs (1 atoms): 7 to 162 s each on 16 vCPUs (AMD EPYC).", "all-electron runs of the pair at each distance in PySCF: a search of its configurations in r²SCAN, and then LDA, PBE0, ωB97M-V, Hartree–Fock, MP2 and CCSD(T) (2 atoms): 778 s on 32 vCPUs (Intel Xeon).", "a search of the pair's configurations, in all-electron Hartree–Fock in PySCF (2 atoms): 172 s on 16 vCPUs (AMD EPYC).", "all-electron runs of a free atom in PySCF, from each high-spin filling of its s and d orbitals: r²SCAN, LDA, PBE0, ωB97M-V, Hartree–Fock, MP2 and CCSD(T) (1 atoms): 77 s on 16 vCPUs (AMD EPYC).", "all-electron r²SCAN single points without spin in PySCF, of the pair and its atoms (2 atoms): 47 s on 16 vCPUs (Intel Xeon)."]}